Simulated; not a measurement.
{"formula": "PbPa2Se6", "space_group": "P-31m", "property": "refractive index and optical absorption", "method": {"name": "r²SCAN+rVV10 by independent particles, moved to HSE06's gap, without excitons, local fields, phonons or spin–orbit coupling", "program": "dft", "known_error": "In our tests on 54 crystals with direct gaps over 1.2 eV, it missed the refractive index measured below the gap by 3% on average, while Abbe numbers were about a quarter too high, and absorption near the edge was often only half the measured."}, "notes": ["If p, d or f levels of Pb and Pa form a band edge, spin–orbit coupling mixes them, which can brighten a weak or forbidden transition, though not one that parity forbids. r²SCAN+rVV10 misplaces the f levels of Pa, so the transitions from or to them are unreliable.", "The onsets share the error of HSE06's gap. In our three tests on gaps that end in an empty f level, HSE06 without spin–orbit coupling lay 0 to 1.1 eV above the measured optical gap.", "The remaining notes are on the crystal's structure and ground state.", "Few compounds of Pa have been made, so a missing competing phase is likelier than usual.", "Without spin–orbit coupling, the gap in r²SCAN+rVV10 of a compound of Pb, Bi or Po can be far wider than the real one, as it is in PbTe and Bi₂Te₃.", "With spin–orbit coupling a gap in r²SCAN+rVV10 is usually too narrow, so it needn't be nearer the real one than the gap without."], "caution": "Some of these results are doubtful; see the notes after them.", "structure": {"cell": {"a": 7.194, "c": 6.253}, "sites": [["Pb", "1a", 0, 0, 0], ["Pa", "2d", "1/3", "2/3", 0.5], ["Se", "6k", 0.3622, 0, 0.2548]], "relaxed_in": "r²SCAN+rVV10", "starting_structure": "a calculated one from the Alexandria database"}, "values": {"refractive_index_at_long_wavelengths": 2.94, "electronic_permittivity": 8.64, "refractive_index_at_589_nm": 3.73, "refractive_index_at_589_nm_by_polarisation": {"across c": 3.78, "along c": 3.63}, "birefringence_at_long_wavelengths": 0.155, "birefringence_at_589_nm": 0.144, "abbe_number": null, "onset_of_direct_absorption_at_1_per_μm_eV": 1.56, "onset_above_band_gap_eV": 0.15, "onset_of_direct_absorption_at_10_per_μm_eV": 2.18, "direct_absorption_at_589_nm_per_μm": 5.4, "efficiency_of_an_ideal_solar_cell_0.5_μm_thick_by_direct_absorption_percent": 27.3}, "ground_state": {"method": "r²SCAN+rVV10", "program": "dft", "energy_above_hull_meV_per_atom": 43, "magnetic_order": "none"}, "notes_on_the_results": {"notes": ["Every transition is moved up by 0.53 eV, which makes the least direct gap 1.46 eV, as in HSE06. The band gap in HSE06 is 1.41 eV, and without phonons nothing is absorbed between the two.", "The transition across r²SCAN+rVV10's least direct gap, at A, is forbidden or nearly so: its Kane energy 2|p|²/m is under 0.01 eV. The first transition at that point whose mean Kane energy is 1 eV or more lies 2.12 eV higher.", "The polarisations' onsets lie close together: their spread, from where one reaches 1 per μm to where all do, is 0.03 eV.", "Up to 8 eV, the mean ε₂, smoothed by 0.1 eV, has peaks of 8.7 at 3.0 eV and 9.5 at 4.7 eV.", "Light of 589 nm lies above the direct gap, so the index there is the real part of a complex one, which we haven't tested and which can change fast with the wavelength. The mean index rises by 0.2151 from 656 to 486 nm, for an Abbe number of 12.7, which doesn't count, since the crystal absorbs at or near those wavelengths.", "Sunlight (AM1.5G) offers 32.4 mA/cm² above the band gap of 1.41 eV, of which a film 500 nm thick on a mirror, with no reflection at its front, absorbs 26.7. With only the radiative loss of a perfect absorber with that gap, a film's efficiency would be 27.3%.", "Spin–orbit coupling, which is left out, narrows the least direct gap by 0.21 eV, and may move the onsets by as much. The absorption at 589 nm could then be much stronger. A solar cell's efficiency could be far from this one."]}, "run_times": {"this_property": ["HSE06 single point with band energies (9 atoms, 80 k-points, bands at 6 k-points): 2.7 min on 16 vCPUs (AMD EPYC).", "r²SCAN+rVV10 single point with independent-particle optics (9 atoms, 150 k-points, 142 bands, k·p interpolation between the k-points): 74 s on 4 vCPUs (AMD EPYC).", "r²SCAN+rVV10 single point with independent-particle optics (9 atoms, 150 k-points, 1 k-point for the optics, 39 empty bands): 32 s on 4 vCPUs (AMD EPYC).", "Together these used 51 vCPU-minutes."]}}